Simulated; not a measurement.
{"formula": "NaBi5Ta4O18", "space_group": "Cm", "property": "electric field gradients and quadrupole couplings", "method": {"name": "r²SCAN", "program": "dft", "known_error": "In our tests on 74 crystals, 83 quadrupole couplings of various elements lay typically 10% from the measured ones, and within 25% four times in five, though small ones can be far off."}, "notes": ["The gradients are for atoms at rest. Vzz is the tensor's principal value of largest size. A coupling is the size of eQVzz/h, for the isotope's tabulated quadrupole moment Q (Stone, IAEA, INDC(NDS)-0833, 2021, and for Bi arXiv:2503.19488). A site's number counts its element's sites in the structure's order. The gradients are calculated with harder PAW data than usual, which can change the gradients at elements other than Bi by about a tenth.", "Spin–orbit coupling is left out, which can move the gradients at and beside Bi and Ta. In our tests it moved some heavy elements' by next to nothing, and Bi's in Bi₂Se₃ by over half.", "The remaining notes are on the crystal's structure and ground state.", "With spin–orbit coupling a gap in r²SCAN is usually too narrow, so it needn't be nearer the real one than the gap without."], "caution": "Some of these results are doubtful; see the notes after them.", "values": {"sites": {"Na": {"Vzz_1e21_V_per_m2": -0.47, "asymmetry": 0.18, "isotope": "23Na", "quadrupole_coupling_size_MHz": 1.18, "highest_NQR_line_MHz": 0.595}, "Bi1": {"Vzz_1e21_V_per_m2": 32.8, "asymmetry": 0.61, "Vzz_axis": "along b", "isotope": "209Bi", "quadrupole_coupling_size_MHz": 334, "highest_NQR_line_MHz": 54.0}, "Bi2": {"Vzz_1e21_V_per_m2": -42.9, "asymmetry": 0.45, "Vzz_axis": "towards a neighbouring O", "isotope": "209Bi", "quadrupole_coupling_size_MHz": 438, "highest_NQR_line_MHz": 71.8}, "Bi3": {"Vzz_1e21_V_per_m2": -44.6, "asymmetry": 0.49, "Vzz_axis": "at 19° to its shortest bond (to O)", "isotope": "209Bi", "quadrupole_coupling_size_MHz": 455, "highest_NQR_line_MHz": 74.4}, "Ta1": {"Vzz_1e21_V_per_m2": 7.38, "asymmetry": 0.96, "isotope": "181Ta", "quadrupole_coupling_size_MHz": 566, "highest_NQR_line_MHz": 109}, "Ta2": {"Vzz_1e21_V_per_m2": 10.3, "asymmetry": 0.28, "isotope": "181Ta", "quadrupole_coupling_size_MHz": 790, "highest_NQR_line_MHz": 168}, "O1": {"Vzz_1e21_V_per_m2": -4.28, "asymmetry": 0.36, "isotope": "17O", "quadrupole_coupling_size_MHz": 2.65, "highest_NQR_line_MHz": 0.776}, "O2": {"Vzz_1e21_V_per_m2": -5.12, "asymmetry": 0.37, "isotope": "17O", "quadrupole_coupling_size_MHz": 3.17, "highest_NQR_line_MHz": 0.927}, "O3": {"Vzz_1e21_V_per_m2": 2.42, "asymmetry": 0.9, "isotope": "17O", "quadrupole_coupling_size_MHz": 1.5, "highest_NQR_line_MHz": 0.403}, "O4": {"Vzz_1e21_V_per_m2": 1.63, "asymmetry": 0.63, "isotope": "17O", "quadrupole_coupling_size_MHz": 1.01, "highest_NQR_line_MHz": 0.284}, "O5": {"Vzz_1e21_V_per_m2": 2.25, "asymmetry": 0.87, "isotope": "17O", "quadrupole_coupling_size_MHz": 1.4, "highest_NQR_line_MHz": 0.377}, "O6": {"Vzz_1e21_V_per_m2": -4.02, "asymmetry": 0.71, "isotope": "17O", "quadrupole_coupling_size_MHz": 2.49, "highest_NQR_line_MHz": 0.69}, "O7": {"Vzz_1e21_V_per_m2": -3.34, "asymmetry": 0.99, "isotope": "17O", "quadrupole_coupling_size_MHz": 2.07, "highest_NQR_line_MHz": 0.549}, "O8": {"Vzz_1e21_V_per_m2": -2.85, "asymmetry": 0.22, "isotope": "17O", "quadrupole_coupling_size_MHz": 1.76, "highest_NQR_line_MHz": 0.524}, "O9": {"Vzz_1e21_V_per_m2": -3.12, "asymmetry": 0.19, "isotope": "17O", "quadrupole_coupling_size_MHz": 1.93, "highest_NQR_line_MHz": 0.575}, "O10": {"Vzz_1e21_V_per_m2": -2.74, "asymmetry": 0.4, "isotope": "17O", "quadrupole_coupling_size_MHz": 1.7, "highest_NQR_line_MHz": 0.494}}}, "structure": {"cell": {"a": 5.461, "b": 25.17, "c": 5.511, "beta": 90.11}, "sites": [["Na", "2a", -0.0071, 0, -0.0033], ["Bi", "2a", 0.4833, 0, 0.5235], ["Bi", "4b", 0.0378, 0.3012, 0.5479], ["Bi", "4b", 0.4828, 0.2999, 0.0456], ["Ta", "4b", 0.001, 0.4164, 0.9734], ["Ta", "4b", 0.499, 0.4172, 0.467], ["O", "2a", 0.0787, 0, 0.4396], ["O", "2a", 0.4344, 0, 0.9247], ["O", "4b", 0.0752, 0.344, 0.9467], ["O", "4b", 0.2139, 0.088, 0.1652], ["O", "4b", 0.2223, 0.4341, 0.2345], ["O", "4b", 0.2414, 0.2507, 0.2645], ["O", "4b", 0.2717, 0.2501, 0.7671], ["O", "4b", 0.285, 0.4356, 0.7316], ["O", "4b", 0.3046, 0.0845, 0.6557], ["O", "4b", 0.4345, 0.3439, 0.4617]], "relaxed_in": "r²SCAN", "starting_structure": "a calculated one from the Materials Project"}, "ground_state": {"method": "r²SCAN", "program": "dft", "energy_above_hull_meV_per_atom": 0, "magnetic_order": "none"}, "notes_on_the_results": {"notes": ["By Löwdin's projections, Bi1's p orbital along the axis of Vzz holds 0.47 electrons, and the two across it 0.54 each on average; Bi2's p orbital along the axis of Vzz holds 0.61 electrons, and the two across it 0.50 each on average; Bi3's p orbital along the axis of Vzz holds 0.62 electrons, and the two across it 0.50 each on average. These counts move charge from anions to cations, so they compare only between sites with like neighbours, and to about 0.03 electron. In our tests an imbalance of under 0.2 electron followed the gradient poorly.", "Where the asymmetry is near 1, Vzz's sign and axis say little.", "The remaining notes are on the crystal's structure and ground state.", "Without spin–orbit coupling, a wide gap in r²SCAN of an oxide of Bi is typically within about 10% of the measured edge of absorption."]}, "run_times": {"this_property": ["r²SCAN single point with electric field gradients (28 atoms, 100 k-points, 800 eV cutoff): 2.0 min on 16 vCPUs (Intel Xeon).", "r²SCAN single point (28 atoms, 100 k-points): 33 s on 16 vCPUs (Intel Xeon).", "Together these used 40 vCPU-minutes."]}}